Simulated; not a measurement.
{"formula": "Rb3NdBi2Se6", "space_group": "C2/m", "property": "band gap", "method": {"name": "HSE06, without phonons or spin–orbit coupling, but for the values that name the coupling", "program": "Our DFT code (and our DFT code for the ground state's spin–orbit coupling)", "known_error": "In our tests on 56 compounds of Tl, Pb or Bi, HSE06 without spin–orbit coupling missed the measured gap by 0.5 eV on average, and was usually too wide."}, "notes": ["Real 4f levels can lie within the gap, and absorb light below it.", "In our tests on 16 gaps under 4 eV, HSE06 with the coupling was 0.2 eV narrower than measured on average, and it can be 1 eV narrower in an ionic crystal.", "Coordinates of k are in the reciprocal axes of the conventional cell.", "The remaining notes are on the crystal's structure and ground state.", "Nd is calculated as trivalent, with its 4f electrons held in the core, so their moment and levels are left out. Its PAW file is pslibrary's, regenerated with an added f projector that was set by agreement with VASP."], "structure": {"cell": {"a": 7.464, "b": 12.932, "c": 8.299, "beta": 107.44}, "sites": [["Rb", "2a", 0, 0, 0], ["Rb", "4g", 0, 0.3328, 0], ["Nd", "2d", 0, 0.5, 0.5], ["Bi", "4h", 0, 0.1666, 0.5], ["Se", "4i", 0.2334, 0, 0.7047], ["Se", "8j", 0.2357, 0.3326, 0.7044]], "relaxed_in": "r²SCAN+rVV10", "starting_structure": "a calculated one from the Alexandria database"}, "values": {"band_gap_eV": 2.56, "gap_type": "indirect", "valence_top_at": "zone-boundary point k = (0, 1, 0.5)", "conduction_bottom_at": "zone-boundary point k = (0, 0, 0.5)", "least_direct_gap_eV": 2.6, "least_direct_gap_at": "zone-boundary point k = (0, 0, 0.5)", "band_gap_with_spin_orbit_eV": 1.98, "least_direct_gap_with_spin_orbit_eV": 2.03}, "ground_state": {"method": "r²SCAN+rVV10", "program": "Our DFT code, and our DFT code for spin–orbit coupling", "energy_above_hull_meV_per_atom": 0, "band_gap_eV": 2.27, "band_gap_with_spin_orbit_eV": 1.69, "magnetic_order_without_4f_moments": "none"}, "notes_on_the_results": {"notes": ["The gap with spin–orbit coupling is HSE06's, less the 0.58 eV that the coupling takes from the gap in r²SCAN+rVV10 on this structure. That is only an estimate. The least direct gap with it is estimated in the same way. HSE06 itself wasn't run with the coupling, which the build that ran it can't add with 4f electrons in the core.", "The remaining notes are on the crystal's structure and ground state.", "The earlier builds can't add it with PAW files that hold 4f electrons in the core. The two runs' gaps are 1.70 eV with the coupling and 2.28 eV without it, and the gap that is given adds that change to the ground state's own."]}, "run_times": {"this_property": ["Our DFT code, HSE06 single point with band energies (12 atoms, 3×3×3 k-mesh, bands at 6 k-points): 3.3 min on 16 vCPUs (Intel Xeon)."]}}